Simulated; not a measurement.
{"formula": "KLiU2S5", "space_group": "I4/mcm", "property": "band gap", "method": {"name": "HSE06, without phonons or spin–orbit coupling", "program": "dft", "known_error": "We have no test on such magnets, and in our tests on four magnetic dioxides of actinides HSE06 missed the measured gap by 0.3 eV on average."}, "notes": ["Whether the gap is direct is judged in the zone of the magnetic cell, which is twice as large as the crystal's primitive cell and folds its bands.", "Spin–orbit coupling, which is left out, splits a partly filled f shell, and may change this gap markedly.", "The remaining notes are on the crystal's structure and ground state.", "A partly filled 5f shell has several states in r²SCAN, and a calculation can end in one that is up to 0.1 eV per atom above the lowest, with another gap and another ranking of the magnetic orders.", "The ground state's moments on uranium are the spins alone, without the orbital moments that spin–orbit coupling brings. The real moments on uranium, and their order, may be quite different, or they may vanish.", "r²SCAN puts the filled 5f levels of uranium too high and the empty ones too low, so the real gap may be much wider than r²SCAN's.", "r²SCAN can choose the wrong magnetic order, or give one to a crystal that really has none."], "caution": "The crystal's structure or ground state is in some doubt; see the notes after the results.", "structure": {"cell": {"a": 7.666, "c": 13.924}, "sites": [["K", "4a", 0, 0, 0.25], ["Li", "4b", 0, 0.5, 0.25], ["U", "8h", 0.1638, 0.6638, 0], ["S", "4c", 0, 0, 0], ["S", "16l", 0.1444, 0.6444, 0.3775]], "relaxed_in": "r²SCAN", "starting_structure": "a calculated one from the Alexandria database"}, "values": {"band_gap_eV": 1.85, "gap_type": "direct", "least_direct_gap_eV": 1.85, "band_gap_with_spin_orbit_eV": null}, "ground_state": {"method": "r²SCAN", "program": "dft", "energy_above_hull_meV_per_atom": 6, "band_gap_eV": 0.65, "band_gap_with_spin_orbit_eV": 0.54, "magnetic_order": "antiferromagnetic"}, "notes_on_the_results": {"notes": ["HSE06 with spin–orbit coupling isn't set up here for magnets. The change that the coupling makes in r²SCAN would leave a gap of 1.74 eV, but what it does to this partly filled shell there needn't hold in HSE06.", "The remaining notes are on the crystal's structure and ground state.", "The ground state's band edges weren't searched for again with spin–orbit coupling, so its gap with that may be too wide."]}, "run_times": {"this_property": ["HSE06 single point with band energies, 2 runs (36 atoms, 8 k-points, bands at 3 k-points, spin-polarised): 11 to 13 min each on 32 vCPUs (Intel Xeon).", "PBEsol+U single point, 2 runs (36 atoms, 4 k-points, spin-polarised): 30 to 47 s each on 4 vCPUs (AMD EPYC).", "PBEsol+U search for the lowest filling of the orbitals (36 atoms, 4 k-points, spin-polarised, light settings): 8.6 min on 4 vCPUs (AMD EPYC).", "Together these used 14 vCPU-hours."]}}